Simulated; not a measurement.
{"material": "amorphous Mg₂Nd₂O₅ on GaAs", "family": "amorphous insulators on silicon, germanium and other cubic channels", "design": {"channel": "GaAs", "host": "Mg", "guest": "Nd", "share": 0.5, "nitrogen": 0}, "what": "one periodic stack of amorphous Mg₂Nd₂O₅ and GaAs(001), with two interfaces", "formula": "Ga48Mg30Nd30As40O87", "method": "A stack is periodic, with two abrupt interfaces on GaAs(001), and has no native oxide, interlayer, hydrogen or fixed charge. Both of the channel's faces end in Ga. The insulator has just enough extra anions to take the electrons of the faces' cut bonds. The insulator was melted and quenched between the faces by the learned potential PET-MAD, with every mass set to 25 u, under restraints that keep the channel whole, its back bonds free of anions, the anions apart and the film unpolarised. Then r²SCAN relaxed it for up to about eight steps at one k-point, with the channel's inner planes held, and lined up the two sides by the potentials at their atoms. The insulator's edges are medians over 6 cells of the glass alone, which PET-MAD quenched and r²SCAN relaxed. They are from PBE0 with 1/ε∞ of exact exchange, in one snapshot of PET-MAD's zero-point and 300 K vibrations. The channel's edges are HSE06's at r²SCAN's lattice, with the valence edge raised as spin–orbit coupling raises r²SCAN's. The code is our DFT code, but for the channel's lattice and spin–orbit shift and the glass's ε∞, which are VASP's.", "check_against_measurements": {"summary": "This method failed its check, against internal photoemission from one group on 12 channels and photoemission from seven groups on silicon. Between channels, a change in the insulator's conduction edge over the channel's valence edge was 0.68 eV off (root mean square), where 0.5 was allowed and predicting no change gives 0.70. A change of insulator was 0.69 eV off for electrons, against 0.64, and 0.87 for holes, against 0.92. Without silica, both were about twice as far off as predicting no change. Against internal photoemission, the conduction edges of insulators other than silica lay 0.5 eV too low on silicon, on average, and 0.5 eV too high on germanium. Barriers for holes were 0.7 eV too high on average, and Al₂O₃'s and HfO₂'s on silicon 0.9 to 2.3 eV too high. Nine of the alloy channels weren't compared, SiGe among them. The channel's gap, which the barrier for electrons subtracts, is unchecked, as are the density, the permittivity and the bonds.", "properties": {}}, "known_limit": "Where our DFT code holds a lanthanide's 4f shell in the core, it uses pslibrary's PAW files with an added f projector. That projector was set by agreement with VASP, so a repeat in VASP isn't wholly independent.", "caveats": ["The potential feels no long-range field, and it sets where the ions near the interface end up, and so the interface's dipole. Melting eight pairs again in r²SCAN moved their mean barriers by up to 0.7 eV, and the standard errors leave that out.", "A stack has a gap if r²SCAN gives it over 0.3 eV at its one k-point. The others are averaged in, and the mean is unsound if they are the majority.", "The learned potential treated Nd as La. DFT has Nd with its 4f shell in the core, so the edges leave out any 4f levels.", "By our own rule, a cell is partly crystallised if its cations' strongest Bragg peak is over half a perfect crystal's. Glassy ones have 0.15 to 0.4 of it, and some lie between.", "The hybrid's gaps of these glasses can miss those of real films by about 2 eV either way. Silica's is 9.9 eV against a measured 8.9 (Afanas'ev and Stesmans, 2000)."], "this_stack": {"electron_barrier_ev": 2.787, "hole_barrier_ev": 1.22, "r2scan_gap_at_one_k_point_ev": 0.096}, "mean_of_all_stacks": {"electron_barrier_ev": 1.772, "hole_barrier_ev": 2.231, "percent_with_a_gap": 90.0}, "partly_crystallised": false, "strongest_bragg_peak_of_the_cations": 0.22, "mean_atom_of_the_channel_faces": {"bonds_to_insulator_anions": 1.812, "bonds_to_insulator_cations": 0.125, "bonds_along_the_face": 0.125, "share_with_under_four_bonds": 0.062}, "largest_force_left_ev_angstrom": 0.107, "quench_ps": 13.8, "structure_from_learned_potential": {"lattice_angstrom": [[11.336, 0.0, 0.0], [0.0, 11.336, 0.0], [0.0, 0.0, 33.369]], "sites_fractional": [["Ga", 0.9683, 0.9738, 0.4086], ["Ga", 0.2471, 0.2578, 0.4213], ["Ga", 0.0043, 0.5201, 0.421], ["Ga", 0.2322, 0.7066, 0.4324], ["Ga", 0.5479, 0.04, 0.4268], ["Ga", 0.6926, 0.2052, 0.4259], ["Ga", 0.4656, 0.4621, 0.4302], ["Ga", 0.7747, 0.7651, 0.4271], ["As", 0.1178, 0.3779, 0.3805], ["As", 0.3774, 0.1208, 0.3832], ["As", 0.134, 0.8657, 0.3838], ["As", 0.3737, 0.6167, 0.3862], ["As", 0.6178, 0.3713, 0.3843], ["As", 0.8638, 0.1353, 0.3817], ["As", 0.6265, 0.8737, 0.3856], ["As", 0.8706, 0.6302, 0.3798], ["Ga", 0.9987, 0.2504, 0.3392], ["Ga", 0.2516, 0.9995, 0.3404], ["Ga", 0.0015, 0.7506, 0.3389], ["Ga", 0.2494, 0.4998, 0.3404], ["Ga", 0.4974, 0.2489, 0.3401], ["Ga", 0.7466, 0.9968, 0.34], ["Ga", 0.4992, 0.7488, 0.3428], ["Ga", 0.7445, 0.4965, 0.3406], ["As", 0.125, 0.125, 0.2973], ["As", 0.375, 0.375, 0.2973], ["As", 0.125, 0.625, 0.2973], ["As", 0.375, 0.875, 0.2973], ["As", 0.625, 0.125, 0.2973], ["As", 0.875, 0.375, 0.2973], ["As", 0.625, 0.625, 0.2973], ["As", 0.875, 0.875, 0.2973], ["Ga", 0.0, 0.0, 0.2548], ["Ga", 0.25, 0.25, 0.2548], ["Ga", 0.0, 0.5, 0.2548], ["Ga", 0.25, 0.75, 0.2548], ["Ga", 0.5, 0.0, 0.2548], ["Ga", 0.75, 0.25, 0.2548], ["Ga", 0.5, 0.5, 0.2548], ["Ga", 0.75, 0.75, 0.2548], ["As", 0.125, 0.375, 0.2123], ["As", 0.375, 0.125, 0.2123], ["As", 0.125, 0.875, 0.2123], ["As", 0.375, 0.625, 0.2123], ["As", 0.625, 0.375, 0.2123], ["As", 0.875, 0.125, 0.2123], ["As", 0.625, 0.875, 0.2123], ["As", 0.875, 0.625, 0.2123], ["Ga", 0.0, 0.25, 0.1699], ["Ga", 0.25, 0.0, 0.1699], ["Ga", 0.0, 0.75, 0.1699], ["Ga", 0.25, 0.5, 0.1699], ["Ga", 0.5, 0.25, 0.1699], ["Ga", 0.75, 0.0, 0.1699], ["Ga", 0.5, 0.75, 0.1699], ["Ga", 0.75, 0.5, 0.1699], ["As", 0.125, 0.125, 0.1274], ["As", 0.375, 0.375, 0.1274], ["As", 0.125, 0.625, 0.1274], ["As", 0.375, 0.875, 0.1274], ["As", 0.625, 0.125, 0.1274], ["As", 0.875, 0.375, 0.1274], ["As", 0.625, 0.625, 0.1274], ["As", 0.875, 0.875, 0.1274], ["Ga", 0.0057, 0.9948, 0.0844], ["Ga", 0.2482, 0.2514, 0.0841], ["Ga", 0.0009, 0.4988, 0.0838], ["Ga", 0.25, 0.7521, 0.0838], ["Ga", 0.5004, 0.0009, 0.0862], ["Ga", 0.7569, 0.2465, 0.0852], ["Ga", 0.4993, 0.5028, 0.0842], ["Ga", 0.7549, 0.7483, 0.0867], ["As", 0.129, 0.3811, 0.038], ["As", 0.3758, 0.1211, 0.0431], ["As", 0.1288, 0.8722, 0.038], ["As", 0.3793, 0.6358, 0.0394], ["As", 0.637, 0.3798, 0.0432], ["As", 0.8913, 0.1279, 0.0418], ["As", 0.6409, 0.8857, 0.0458], ["As", 0.882, 0.6327, 0.0425], ["Ga", 0.0398, 0.2272, 0.9956], ["Ga", 0.2456, 0.0114, 0.997], ["Ga", 0.9895, 0.7585, 0.994], ["Ga", 0.2709, 0.4956, 0.9962], ["Ga", 0.4893, 0.2688, 0.0079], ["Ga", 0.7844, 0.9817, 0.0015], ["Ga", 0.5388, 0.7483, 0.0054], ["Ga", 0.7403, 0.5315, 0.0017], ["Nd", 0.4818, 0.6741, 0.6107], ["O", 0.9052, 0.8307, 0.8275], ["O", 0.4027, 0.383, 0.8789], ["O", 0.2835, 0.5936, 0.6108], ["O", 0.3817, 0.3774, 0.9879], ["Nd", 0.3657, 0.263, 0.8185], ["Nd", 0.1004, 0.6308, 0.6405], ["O", 0.2204, 0.0628, 0.5337], ["O", 0.6307, 0.634, 0.9818], ["O", 0.9885, 0.2839, 0.6043], ["O", 0.8034, 0.0824, 0.6764], ["Mg", 0.0799, 0.1858, 0.5043], ["O", 0.9769, 0.3652, 0.7497], ["Mg", 0.7857, 0.8736, 0.8698], ["O", 0.8965, 0.6695, 0.6307], ["O", 0.3115, 0.5681, 0.7493], ["Mg", 0.6562, 0.1163, 0.6438], ["O", 0.53, 0.5028, 0.4779], ["O", 0.2589, 0.5479, 0.5129], ["Mg", 0.6221, 0.6938, 0.9268], ["O", 0.6193, 0.9529, 0.8651], ["O", 0.9413, 0.0799, 0.5157], ["O", 0.6077, 0.422, 0.7415], ["Mg", 0.9955, 0.9949, 0.8317], ["Mg", 0.2071, 0.053, 0.7625], ["O", 0.1182, 0.954, 0.8742], ["Nd", 0.9495, 0.1637, 0.7462], ["O", 0.8565, 0.9, 0.5953], ["O", 0.0116, 0.5989, 0.7957], ["O", 0.7742, 0.3761, 0.8073], ["O", 0.568, 0.2659, 0.654], ["O", 0.2043, 0.7689, 0.789], ["Nd", 0.1863, 0.4035, 0.7306], ["Nd", 0.7521, 0.1516, 0.8375], ["O", 0.7953, 0.4809, 0.9531], ["Mg", 0.7171, 0.0197, 0.7252], ["Nd", 0.3406, 0.7388, 0.9283], ["Mg", 0.9135, 0.453, 0.7019], ["Nd", 0.2184, 0.9216, 0.6625], ["O", 0.6221, 0.5269, 0.6446], ["Nd", 0.9972, 0.7887, 0.7619], ["Mg", 0.093, 0.502, 0.5005], ["Mg", 0.6897, 0.8991, 0.5835], ["O", 0.0517, 0.0466, 0.6425], ["O", 0.4759, 0.4791, 0.5784], ["O", 0.1564, 0.1295, 0.9712], ["O", 0.0387, 0.5714, 0.5587], ["O", 0.1171, 0.607, 0.4474], ["Mg", 0.9773, 0.4008, 0.562], ["Mg", 0.191, 0.594, 0.8018], ["O", 0.8984, 0.8868, 0.977], ["Nd", 0.5751, 0.7317, 0.8236], ["O", 0.8108, 0.8721, 0.7324], ["Nd", 0.4034, 0.1075, 0.5763], ["Mg", 0.8653, 0.22, 0.6395], ["Nd", 0.152, 0.2431, 0.6361], ["O", 0.3263, 0.0687, 0.8058], ["O", 0.8098, 0.355, 0.6705], ["O", 0.3024, 0.944, 0.9509], ["Mg", 0.1093, 0.5863, 0.907], ["Nd", 0.3412, 0.281, 0.9284], ["O", 0.6515, 0.7338, 0.5674], ["O", 0.4107, 0.7877, 0.5537], ["O", 0.07, 0.4645, 0.6776], ["O", 0.3908, 0.1158, 0.8877], ["Mg", 0.3484, 0.432, 0.6174], ["O", 0.9635, 0.5437, 0.8776], ["Nd", 0.365, 0.7723, 0.7408], ["Nd", 0.648, 0.3796, 0.5953], ["O", 0.556, 0.6863, 0.7521], ["Nd", 0.2801, 0.9956, 0.4732], ["Mg", 0.4453, 0.9797, 0.8391], ["Mg", 0.2102, 0.8168, 0.8444], ["Mg", 0.874, 0.6078, 0.9226], ["Mg", 0.8911, 0.6581, 0.8377], ["O", 0.1447, 0.8238, 0.6038], ["O", 0.7303, 0.6984, 0.4741], ["O", 0.9362, 0.4779, 0.4675], ["Mg", 0.7469, 0.5082, 0.7671], ["O", 0.302, 0.29, 0.5861], ["O", 0.6779, 0.784, 0.6669], ["O", 0.7621, 0.7177, 0.895], ["O", 0.7355, 0.6143, 0.814], ["O", 0.0188, 0.6853, 0.9464], ["O", 0.9533, 0.1773, 0.8166], ["Mg", 0.4812, 0.5292, 0.7589], ["O", 0.7373, 0.2694, 0.473], ["O", 0.8721, 0.0201, 0.8768], ["O", 0.4578, 0.2113, 0.7556], ["O", 0.2756, 0.7957, 0.4746], ["O", 0.7343, 0.0533, 0.955], ["O", 0.7476, 0.1858, 0.5977], ["O", 0.1978, 0.4099, 0.8077], ["Mg", 0.5434, 0.8967, 0.665], ["Mg", 0.3743, 0.544, 0.8639], ["Mg", 0.6497, 0.3992, 0.6853], ["O", 0.7376, 0.1398, 0.7658], ["O", 0.5271, 0.2122, 0.9568], ["O", 0.5567, 0.0229, 0.7047], ["Mg", 0.6206, 0.2706, 0.7688], ["O", 0.0903, 0.343, 0.5213], ["O", 0.539, 0.2313, 0.5466], ["Nd", 0.6365, 0.4356, 0.8547], ["O", 0.3141, 0.9766, 0.7251], ["Nd", 0.9854, 0.3942, 0.8213], ["O", 0.3569, 0.3492, 0.4478], ["O", 0.5714, 0.9894, 0.614], ["O", 0.1621, 0.1559, 0.4527], ["Nd", 0.8892, 0.8863, 0.6631], ["O", 0.3995, 0.7984, 0.6668], ["O", 0.5204, 0.8169, 0.9541], ["O", 0.3574, 0.8659, 0.8729], ["O", 0.3063, 0.3617, 0.67], ["O", 0.4901, 0.8921, 0.79], ["O", 0.8014, 0.453, 0.5501], ["Nd", 0.2151, 0.7164, 0.5447], ["O", 0.877, 0.8889, 0.4427], ["O", 0.9541, 0.2243, 0.9487], ["O", 0.2414, 0.5361, 0.9438], ["Nd", 0.3709, 0.3948, 0.5234], ["Nd", 0.0378, 0.9828, 0.5733], ["Nd", 0.7553, 0.2723, 0.9542], ["O", 0.802, 0.5893, 0.7165], ["Nd", 0.5444, 0.0138, 0.9287], ["O", 0.5692, 0.2617, 0.8255], ["Mg", 0.8785, 0.9206, 0.5009], ["O", 0.4919, 0.6411, 0.8935], ["O", 0.7106, 0.942, 0.5238], ["O", 0.1666, 0.1952, 0.7278], ["O", 0.2281, 0.646, 0.8664], ["O", 0.4799, 0.5405, 0.8175], ["Mg", 0.7003, 0.739, 0.7252], ["Mg", 0.7531, 0.6264, 0.6589], ["Nd", 0.9848, 0.0221, 0.9295], ["Nd", 0.8701, 0.6892, 0.5626], ["Nd", 0.7414, 0.4757, 0.4846], ["Mg", 0.2688, 0.9987, 0.8959], ["O", 0.9961, 0.8228, 0.529], ["O", 0.0699, 0.7931, 0.6917], ["O", 0.7305, 0.2835, 0.8907], ["O", 0.0499, 0.9907, 0.7737], ["Mg", 0.4544, 0.0311, 0.7573], ["O", 0.4836, 0.9818, 0.4734], ["Nd", 0.7319, 0.147, 0.5307], ["Nd", 0.4092, 0.193, 0.6898], ["Nd", 0.5581, 0.7929, 0.5073], ["O", 0.31, 0.0903, 0.6367]]}, "structure_after_r2scan": {"lattice_angstrom": [[11.336, 0.0, 0.0], [0.0, 11.336, 0.0], [0.0, 0.0, 33.369]], "sites_fractional": [["Ga", 0.965, 0.9687, 0.4108], ["Ga", 0.2466, 0.2532, 0.4246], ["Ga", 0.0028, 0.5185, 0.4217], ["Ga", 0.2303, 0.7016, 0.4358], ["Ga", 0.5453, 0.0391, 0.4309], ["Ga", 0.6912, 0.2051, 0.43], ["Ga", 0.4659, 0.4575, 0.4319], ["Ga", 0.7683, 0.759, 0.4286], ["As", 0.1181, 0.3744, 0.3815], ["As", 0.3762, 0.1188, 0.3839], ["As", 0.1327, 0.8634, 0.3853], ["As", 0.3733, 0.6149, 0.3878], ["As", 0.6173, 0.3686, 0.3851], ["As", 0.8632, 0.1335, 0.3837], ["As", 0.6229, 0.8737, 0.3858], ["As", 0.8678, 0.6297, 0.3795], ["Ga", 0.9967, 0.2476, 0.3403], ["Ga", 0.2496, 0.9981, 0.3415], ["Ga", 0.001, 0.75, 0.3397], ["Ga", 0.2496, 0.4989, 0.3417], ["Ga", 0.4962, 0.2474, 0.341], ["Ga", 0.7459, 0.9964, 0.3413], ["Ga", 0.4976, 0.7468, 0.3437], ["Ga", 0.7426, 0.4938, 0.3413], ["As", 0.125, 0.125, 0.2973], ["As", 0.375, 0.375, 0.2973], ["As", 0.125, 0.625, 0.2973], ["As", 0.375, 0.875, 0.2973], ["As", 0.625, 0.125, 0.2973], ["As", 0.875, 0.375, 0.2973], ["As", 0.625, 0.625, 0.2973], ["As", 0.875, 0.875, 0.2973], ["Ga", 0.0, 0.0, 0.2548], ["Ga", 0.25, 0.25, 0.2548], ["Ga", 0.0, 0.5, 0.2548], ["Ga", 0.25, 0.75, 0.2548], ["Ga", 0.5, 0.0, 0.2548], ["Ga", 0.75, 0.25, 0.2548], ["Ga", 0.5, 0.5, 0.2548], ["Ga", 0.75, 0.75, 0.2548], ["As", 0.125, 0.375, 0.2123], ["As", 0.375, 0.125, 0.2123], ["As", 0.125, 0.875, 0.2123], ["As", 0.375, 0.625, 0.2123], ["As", 0.625, 0.375, 0.2123], ["As", 0.875, 0.125, 0.2123], ["As", 0.625, 0.875, 0.2123], ["As", 0.875, 0.625, 0.2123], ["Ga", 0.0, 0.25, 0.1699], ["Ga", 0.25, 0.0, 0.1699], ["Ga", 0.0, 0.75, 0.1699], ["Ga", 0.25, 0.5, 0.1699], ["Ga", 0.5, 0.25, 0.1699], ["Ga", 0.75, 0.0, 0.1699], ["Ga", 0.5, 0.75, 0.1699], ["Ga", 0.75, 0.5, 0.1699], ["As", 0.125, 0.125, 0.1274], ["As", 0.375, 0.375, 0.1274], ["As", 0.125, 0.625, 0.1274], ["As", 0.375, 0.875, 0.1274], ["As", 0.625, 0.125, 0.1274], ["As", 0.875, 0.375, 0.1274], ["As", 0.625, 0.625, 0.1274], ["As", 0.875, 0.875, 0.1274], ["Ga", 0.0043, 0.9954, 0.0839], ["Ga", 0.2458, 0.2531, 0.083], ["Ga", 0.0001, 0.4989, 0.0826], ["Ga", 0.2501, 0.7519, 0.0831], ["Ga", 0.4994, 0.0013, 0.0853], ["Ga", 0.7556, 0.2477, 0.0846], ["Ga", 0.4991, 0.5029, 0.0838], ["Ga", 0.7532, 0.7497, 0.086], ["As", 0.1263, 0.3804, 0.0364], ["As", 0.3708, 0.1197, 0.0427], ["As", 0.1258, 0.8715, 0.0383], ["As", 0.3809, 0.6352, 0.0395], ["As", 0.6337, 0.3789, 0.0425], ["As", 0.8879, 0.1282, 0.0422], ["As", 0.6385, 0.8856, 0.0447], ["As", 0.8783, 0.6335, 0.0421], ["Ga", 0.0331, 0.2233, 0.994], ["Ga", 0.2398, 0.01, 0.9955], ["Ga", 0.984, 0.7624, 0.9932], ["Ga", 0.2719, 0.4977, 0.9954], ["Ga", 0.4836, 0.2676, 0.0072], ["Ga", 0.7803, 0.9859, 0.0002], ["Ga", 0.5366, 0.7489, 0.003], ["Ga", 0.7366, 0.5312, 0.0006], ["Nd", 0.4857, 0.6695, 0.6129], ["O", 0.906, 0.8366, 0.826], ["O", 0.3941, 0.3857, 0.8763], ["O", 0.2801, 0.5986, 0.6109], ["O", 0.3751, 0.374, 0.9868], ["Nd", 0.3581, 0.2716, 0.8155], ["Nd", 0.0948, 0.6396, 0.6398], ["O", 0.2385, 0.0266, 0.5395], ["O", 0.6292, 0.6349, 0.9797], ["O", 0.9923, 0.303, 0.6123], ["O", 0.8066, 0.0823, 0.6759], ["Mg", 0.0381, 0.1959, 0.4961], ["O", 0.9868, 0.3785, 0.751], ["Mg", 0.7767, 0.8773, 0.865], ["O", 0.8958, 0.682, 0.6324], ["O", 0.3022, 0.5748, 0.7452], ["Mg", 0.663, 0.1191, 0.6421], ["O", 0.5319, 0.4934, 0.4798], ["O", 0.2489, 0.528, 0.5167], ["Mg", 0.621, 0.6992, 0.9233], ["O", 0.6016, 0.9298, 0.865], ["O", 0.9308, 0.0751, 0.5145], ["O", 0.6027, 0.429, 0.7412], ["Mg", 0.9844, 0.0113, 0.8284], ["Mg", 0.1895, 0.0639, 0.7561], ["O", 0.0997, 0.9683, 0.8756], ["Nd", 0.9343, 0.1877, 0.7421], ["O", 0.8557, 0.9032, 0.5943], ["O", 0.0032, 0.6085, 0.7935], ["O", 0.7794, 0.3894, 0.8091], ["O", 0.5811, 0.2707, 0.6549], ["O", 0.1952, 0.7758, 0.7871], ["Nd", 0.1875, 0.4036, 0.7268], ["Nd", 0.7551, 0.1834, 0.8326], ["O", 0.795, 0.4759, 0.9537], ["Mg", 0.7147, 0.0216, 0.7238], ["Nd", 0.3401, 0.7406, 0.9235], ["Mg", 0.9175, 0.4676, 0.7055], ["Nd", 0.2196, 0.9194, 0.659], ["O", 0.6324, 0.5232, 0.6436], ["Nd", 0.9907, 0.8017, 0.7603], ["Mg", 0.0817, 0.5007, 0.5048], ["Mg", 0.6873, 0.8958, 0.5861], ["O", 0.0526, 0.0389, 0.6378], ["O", 0.4686, 0.4797, 0.5795], ["O", 0.1482, 0.1256, 0.9698], ["O", 0.0349, 0.5707, 0.5631], ["O", 0.1154, 0.6008, 0.4486], ["Mg", 0.9612, 0.4073, 0.5683], ["Mg", 0.1846, 0.6001, 0.7937], ["O", 0.9002, 0.8959, 0.9772], ["Nd", 0.5556, 0.7378, 0.821], ["O", 0.8077, 0.8718, 0.729], ["Nd", 0.4004, 0.1056, 0.5756], ["Mg", 0.8675, 0.2265, 0.6419], ["Nd", 0.1528, 0.2264, 0.6388], ["O", 0.3082, 0.0822, 0.8026], ["O", 0.8244, 0.3379, 0.6844], ["O", 0.302, 0.9402, 0.951], ["Mg", 0.106, 0.591, 0.9074], ["Nd", 0.352, 0.276, 0.926], ["O", 0.6554, 0.7312, 0.569], ["O", 0.416, 0.7718, 0.5565], ["O", 0.0712, 0.4934, 0.6832], ["O", 0.3853, 0.1115, 0.8871], ["Mg", 0.3296, 0.4326, 0.6142], ["O", 0.9638, 0.545, 0.8766], ["Nd", 0.3551, 0.78, 0.7388], ["Nd", 0.6378, 0.3793, 0.5949], ["O", 0.5442, 0.6959, 0.75], ["Nd", 0.275, 0.985, 0.4772], ["Mg", 0.4198, 0.984, 0.8363], ["Mg", 0.1899, 0.8174, 0.8434], ["Mg", 0.8702, 0.6044, 0.9214], ["Mg", 0.8843, 0.6633, 0.8366], ["O", 0.14, 0.8191, 0.6017], ["O", 0.72, 0.6911, 0.4746], ["O", 0.9267, 0.4783, 0.4664], ["Mg", 0.7403, 0.5164, 0.7673], ["O", 0.2978, 0.2849, 0.5822], ["O", 0.6628, 0.7863, 0.6633], ["O", 0.7672, 0.7224, 0.8949], ["O", 0.7208, 0.624, 0.8144], ["O", 0.0106, 0.6823, 0.9474], ["O", 0.952, 0.1955, 0.8148], ["Mg", 0.4724, 0.537, 0.7555], ["O", 0.7386, 0.2691, 0.4768], ["O", 0.8498, 0.0336, 0.8717], ["O", 0.4348, 0.2221, 0.7509], ["O", 0.2732, 0.7863, 0.4785], ["O", 0.7272, 0.0538, 0.9538], ["O", 0.7538, 0.1988, 0.5978], ["O", 0.2013, 0.4158, 0.8044], ["Mg", 0.5338, 0.9048, 0.6633], ["Mg", 0.3618, 0.5458, 0.8605], ["Mg", 0.6638, 0.4046, 0.6866], ["O", 0.7295, 0.149, 0.7633], ["O", 0.5261, 0.2101, 0.9566], ["O", 0.5515, 0.0289, 0.7042], ["Mg", 0.6008, 0.2698, 0.7627], ["O", 0.0387, 0.3418, 0.5213], ["O", 0.54, 0.2349, 0.5468], ["Nd", 0.6224, 0.4463, 0.8494], ["O", 0.3001, 0.9786, 0.7222], ["Nd", 0.9901, 0.407, 0.8188], ["O", 0.3576, 0.3449, 0.4495], ["O", 0.5695, 0.999, 0.6125], ["O", 0.1618, 0.1537, 0.4569], ["Nd", 0.8983, 0.8953, 0.6614], ["O", 0.3941, 0.8002, 0.6656], ["O", 0.5187, 0.8187, 0.9523], ["O", 0.3357, 0.8707, 0.8707], ["O", 0.2993, 0.3563, 0.6669], ["O", 0.4686, 0.8979, 0.7878], ["O", 0.7911, 0.4642, 0.5541], ["Nd", 0.2262, 0.7041, 0.5487], ["O", 0.8679, 0.8847, 0.4429], ["O", 0.9406, 0.2216, 0.9489], ["O", 0.2417, 0.5537, 0.9452], ["Nd", 0.3851, 0.3908, 0.5241], ["Nd", 0.0403, 0.973, 0.57], ["Nd", 0.7423, 0.2744, 0.9499], ["O", 0.7909, 0.5924, 0.7155], ["Nd", 0.5409, 0.0081, 0.9246], ["O", 0.5611, 0.2738, 0.8197], ["Mg", 0.8661, 0.9175, 0.5014], ["O", 0.4907, 0.6437, 0.8894], ["O", 0.7002, 0.9427, 0.525], ["O", 0.1406, 0.1973, 0.7158], ["O", 0.2221, 0.653, 0.8679], ["O", 0.4652, 0.5475, 0.8143], ["Mg", 0.6897, 0.745, 0.7224], ["Mg", 0.7509, 0.6361, 0.6574], ["Nd", 0.9621, 0.0277, 0.9252], ["Nd", 0.87, 0.6947, 0.5651], ["Nd", 0.7392, 0.4745, 0.4893], ["Mg", 0.2543, 0.001, 0.8975], ["O", 0.9855, 0.8192, 0.527], ["O", 0.0711, 0.8019, 0.6905], ["O", 0.7043, 0.2957, 0.8886], ["O", 0.0329, 0.0043, 0.77], ["Mg", 0.4359, 0.0377, 0.7545], ["O", 0.4755, 0.9747, 0.4751], ["Nd", 0.7274, 0.1437, 0.5334], ["Nd", 0.4185, 0.1977, 0.6839], ["Nd", 0.561, 0.7918, 0.511], ["O", 0.3163, 0.0875, 0.6365]]}, "definitions": "The barrier for holes is the channel's valence edge less the insulator's, and that for electrons is the insulator's conduction edge less the channel's. By our own rule, the glass's valence edge passes over one filled level for every 20 anions, which in oxides usually puts it 0.2 to 0.7 eV under the highest, and with nitrogen can put it further. Its conduction edge passes over up to as many empty levels that are spread over fewer than ten atoms.", "run_times": ["r²SCAN and HSE06 on the channel's crystal in our DFT code (8 atoms): 46 s on 16 vCPUs (Intel Xeon).", "melt, quench and vibrations of the glass with PET-MAD, 6 runs (108 atoms): 1,228 to 2,062 s each on 4 vCPUs (AMD EPYC, Intel Xeon).", "r²SCAN relaxation of the glass in our DFT code, 6 runs (108 atoms): 171 to 742 s each on 16 vCPUs (AMD EPYC, Intel Xeon).", "levels of the glass in our DFT code, once with HSE06 and twice with dielectric-dependent PBE0, 6 runs (108 atoms): 230 to 869 s each on 16 vCPUs (AMD EPYC, Intel Xeon).", "melt and quench of the insulator on the channel with PET-MAD, 10 runs (235 atoms): 1,196 to 2,361 s each on 16 vCPUs (AMD EPYC).", "r²SCAN relaxation of the stack in our DFT code, 10 runs (235 atoms): 392 to 679 s each on 16 vCPUs (AMD EPYC, Intel Xeon)."]}